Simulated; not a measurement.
{"formula": "TlPbO(AsO4)", "space_group": "C2/c", "property": "spin–orbit splittings at the band edges", "method": {"name": "r²SCAN with spin–orbit coupling", "program": "dft", "known_error": "In our tests on 11 semiconductors with no atom heavier than tellurium, r²SCAN's split-off energies were typically 5% under the measured ones (in Carrier and Wei, arXiv:cond-mat/0403409), while its gaps are usually too narrow, and its spin splittings have had only one test against measurement (Sakano et al., arXiv:1205.3005)."}, "notes": ["The bands, and so the gap, were made self-consistent with spin–orbit coupling, with no atom moved.", "The crystal has an inversion, which with time reversal keeps every level twofold, so no band's spins are split.", "Coordinates of k are in the reciprocal axes of the conventional cell.", "The remaining notes are on the crystal's structure and ground state.", "The gap in r²SCAN is typically 20 to 30% too narrow, by our tests."], "values": {"r²SCAN_gap_without_the_coupling_eV": 2.78, "r²SCAN_gap_with_the_coupling_eV": 2.74, "valence_top_at": "zone-boundary point k = (0.5, 0.5, 0)", "conduction_bottom_at": "near k = (0.28, 0.17, −0.03)", "valence_spin_splitting_meV": 0, "valence_spin_splitting_coefficient_α_eV_Å": 0, "conduction_spin_splitting_meV": 0, "conduction_spin_splitting_coefficient_α_eV_Å": 0}, "structure": {"cell": {"a": 7.133, "b": 10.017, "c": 7.215, "beta": 112.19}, "sites": [["Tl", "4a", 0, 0, 0], ["Pb", "4e", 0, 0.327, 0.25], ["As", "4e", 0, 0.6789, 0.25], ["O", "4e", 0, 0.095, 0.25], ["O", "8f", 0.1153, 0.223, 0.6296], ["O", "8f", 0.1642, 0.4178, 0.9308]], "relaxed_in": "r²SCAN", "starting_structure": "a calculated one from the Alexandria database"}, "ground_state": {"method": "r²SCAN", "program": "dft", "energy_above_hull_meV_per_atom": 0, "magnetic_order": "none"}, "notes_on_the_results": {"notes": ["Without the coupling, neither edge is a threefold level that lies clear of the other bands, so no split-off energy is given."]}, "run_times": {"this_property": ["r²SCAN+SOC single point with band energies (16 atoms, 45 k-points, with a search for the band edges over many further k-points): 28 s on 16 vCPUs (Intel Xeon)."]}}